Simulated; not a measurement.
{"material": "amorphous Ti₅₃Si₃₂Cu₁₅", "nominal_atomic_percent": {"Cu": 15.0, "Si": 32.0, "Ti": 53.0}, "how_its_cells_were_made": "The learned potential PET-MAD-S 1.6 cooled 6 melts of about 100 atoms (starting temperature 2000 to 2300 K) at 22 to 25 K/ps, with its pressure corrected to DFT's, to 45% of their starting temperature, and then to 300 K in a few ps. VASP, in r²SCAN at one k-point, without spin, then relaxed each glass's atoms and volume at 0 K. So fast a quench leaves more disorder than a real glass has, and the composition may really crystallise or unmix.", "cells": 6, "density": {"method": "The volume that VASP's r²SCAN gave after the learned potential's quench.", "known_error": "Against 31 measured amorphous metals it was 3% high on average, and its root-mean-square error in a change was 9%.", "g_per_cm3": 4.85}, "resistivity": {"method": "Calculated by the Kubo–Greenwood formula, in r²SCAN without spin, by our plane-wave PAW DFT code, at 500 eV on a shifted 3×3×3 mesh. The formula's delta function is broadened to a half-width of 0.1 eV at 1/e of its height. The cells' conductivities are averaged over the axes and then over the cells. The structure is VASP's relaxed one, with no thermal motion, so the temperature enters only by the Fermi function. Spin–orbit coupling, localisation beyond the cell, and a real sample's impurities, voids and surfaces are left out.", "known_error": "It narrowly missed our bar on 93 measured amorphous metals with under 40% of Mn, Fe and Co. It was about 10% low on average, and the root-mean-square error of the logarithm was 26% (32% among films), against 53% for one constant. By a split made afterwards, the 71 that are based on transition metals give 21% against 28%, with 83% of clearly different pairs in the right order, where our bar is 85%. All ten that measure over 300 µΩ cm came out at 0.4 to 0.7 of that. Only one of the 93 held nitrogen, and none was a boride or phosphide of an early transition metal.", "numerical_tests": "In tests on other cells, a 4×4×4 mesh moved seven resistivities by −2 to +7%. In PBEsol, 200 atoms moved three glasses' by about 1%, and raised a better conductor's by 19%. Our own sum on VASP's matrix elements agreed within 3% in three cells, in r²SCAN and PBEsol.", "cautions": ["Some of these results are doubtful; see the notes after them."], "at_300_k_microohm_cm": 217.0, "its_standard_error_over_the_cells": 3.0, "by_cell_microohm_cm": {"1": 225.0, "2": 212.0, "3": 207.0, "4": 212.0, "5": 221.0, "6": 223.0}, "at_other_broadenings_microohm_cm": {"0.05 eV": 225.0, "0.2 eV": 208.0, "0.4 eV": 199.0}, "notes_on_the_results": {"cautions": ["In cells 1, 2, 5 and 6, the program found no broadening at which the conductivity is level at 300 K.", "The ten checked alloys that were calculated at over 200 µΩ cm came out at 0.5 to 1.4 of their measured values, and mostly too low."]}}, "thermal_conductivity": {"method": "The electrons' part is from the same Kubo–Greenwood sums, in r²SCAN without spin, by our plane-wave PAW DFT code. The vibrations' part is by the harmonic theory of Allen and Feldman, in r²SCAN without spin, by our plane-wave PAW DFT code. That relaxed the atoms of cells 1 and 2 again, and found the force constants by perturbation theory, at 500 eV and Γ with the levels smeared by 0.2 eV. They were interpolated to 4×4×4 wavevectors, and the theory's delta function was given a standard deviation of 0.71 to 0.76 meV. The structure is frozen at every temperature. Anharmonicity and the long free paths of sound waves are left out.", "known_error": "It failed our check on 17 totals from laboratories, with a root-mean-square error of the logarithm of 44%, against 42% for a guess from one resistivity for all. Without one paper's three Fe–Sn films, whose values are indirect, those are 27 and 39%. By a split made afterwards, the seven non-magnetic ones, all bulk glasses of Zr or Pd, give 9 and 15%, but are too few to judge by. The electrons' part has the resistivity's error. In five non-magnetic glasses the vibrations' part was 0.4 to 0.8 of what the measured total leaves after the Wiedemann–Franz law. Only room temperature was compared.", "total_at_300_k_w_per_m_k": 4.2, "electrons_part_at_300_k_w_per_m_k": 3.47, "their_lorenz_number_v2_per_k2": 2.51e-08, "vibrations_part_at_300_k_w_per_m_k": 0.73, "total_by_temperature_w_per_m_k": {"100 K": 1.61, "150 K": 2.32, "200 K": 2.96, "250 K": 3.58, "300 K": 4.2, "400 K": 5.43, "500 K": 6.66, "600 K": 7.9}}, "thermopower": {"method": "The same Kubo–Greenwood sums, in r²SCAN without spin, by our plane-wave PAW DFT code.", "known_error": "It isn't converged in the mesh or the broadening, and halving or doubling that flipped its sign in about a third of 270 alloys. In three papers' nine glasses, eight of them based on Ca or Ga, its sign was right, and its root-mean-square error was 4 µV/K, against 6 for guessing zero. It didn't follow their changes with composition.", "at_300_k_microvolt_per_k": 2.4, "its_standard_error_over_the_cells": 2.0, "at_other_broadenings_microvolt_per_k": {"0.05 eV": 2.8, "0.2 eV": 1.5}}, "density_of_states": {"method": "Our sums over the same levels, in r²SCAN without spin, by our plane-wave PAW DFT code, each broadened by exp(−x²/s²) with s = 0.15 eV, and counting both spins.", "known_error": "It wasn't checked against measurements. A measured Sommerfeld coefficient is larger than the bare one, by the electrons' coupling to vibrations and spins.", "at_the_fermi_level_per_ev_and_atom": 0.74, "bare_sommerfeld_coefficient_mj_per_k2_and_mole_of_atoms": 1.7, "by_depth_below_the_fermi_level_per_ev_and_atom": {"0.5 eV": 0.9, "1 eV": 0.8, "1.5 eV": 0.61, "2 eV": 0.66, "2.5 eV": 0.69, "3 eV": 0.81, "3.5 eV": 1.07, "4 eV": 1.16, "4.5 eV": 0.81, "5 eV": 0.48, "5.5 eV": 0.28, "6 eV": 0.15, "6.5 eV": 0.02, "7 eV": 0.07, "7.5 eV": 0.19, "8 eV": 0.18}}, "thermodynamics": {"method": "Our harmonic sums over the modes of cells 1 and 2, in r²SCAN without spin, by our plane-wave PAW DFT code, at constant volume and with no part for electrons or spins.", "known_error": "They weren't checked against measurements. They leave out anharmonicity, expansion, the glass transition and the configurational entropy.", "heat_capacity_j_per_g_k": {"100 K": 0.266, "150 K": 0.379, "200 K": 0.444, "250 K": 0.482, "300 K": 0.505, "400 K": 0.531, "500 K": 0.543, "600 K": 0.551}, "vibrational_entropy_at_300_k_j_per_k_and_mole_of_atoms": 26.6, "zero_point_energy_mev_per_atom": 43.2}, "run_times": ["r²SCAN ground state and Kubo–Greenwood sums in our DFT code, 6 runs (96 to 102 atoms): 166 to 259 s each on 16 vCPUs (AMD EPYC).", "r²SCAN relaxation, perturbation theory and Allen–Feldman sums in our DFT code, 2 runs (96 to 102 atoms): 574 to 595 s each on 16 vCPUs (AMD EPYC)."]}